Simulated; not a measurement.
{"formula": "Cd3ZnO4", "space_group": "Pmn2_1", "property": "piezoelectric response", "method": {"name": "r²SCAN, from the Berry phases and stresses of strained cells, the Born charges and the vibrations at Γ, at 0 K", "program": "dft", "known_error": "In our tests of r²SCAN on three crystals like wurtzite, d₃₃ was 2 to 20% from the measured one, and a soft crystal's coefficients, or those whose electrons' and atoms' parts largely cancel, can be much further off."}, "notes": ["The coefficients are the independent ones of one domain, in Voigt's notation, with x along a and y in the plane of a and b. e is for a held strain, and d for a free crystal. Both change sign in the inverted crystal.", "The remaining notes are on the crystal's structure and ground state.", "The gap of an oxide of Zn, Cd, In or tetravalent Sn in r²SCAN is often half the real one."], "caution": "Some of these results are doubtful; see the notes after them.", "values": {"largest_longitudinal_e_C_per_m2": null, "largest_longitudinal_d_pC_per_N": null, "largest_shear_d_pC_per_N": null, "size_of_hydrostatic_d_pC_per_N": null, "largest_longitudinal_g_mV_m_per_N": null, "largest_thickness_coupling_k2_percent": null, "largest_shear_thickness_coupling_k2_percent": null, "largest_clamped_film_e31f_C_per_m2": null, "largest_harvesting_figure_GPa": null, "e_C_per_m2": null, "d_pC_per_N": null}, "structure": {"cell": {"a": 7.052, "b": 6.117, "c": 5.57}, "sites": [["Cd", "2a", 0, 0.1581, 0], ["Cd", "4b", 0.2477, 0.3307, 0.498], ["Zn", "2a", 0, 0.8292, 0.4963], ["O", "2a", 0, 0.1361, 0.6028], ["O", "2a", 0, 0.8259, 0.1433], ["O", "4b", 0.233, 0.6771, 0.6003]], "relaxed_in": "r²SCAN", "starting_structure": "a calculated one from the Alexandria database"}, "ground_state": {"method": "r²SCAN", "program": "dft", "energy_above_hull_meV_per_atom": 62, "magnetic_order": "none"}, "notes_on_the_results": {"notes": ["The numbers that follow are only as calculated, and are too unsure to count as results. In r²SCAN the least direct gap is only 0.27 eV, under our limit of 0.3 eV, below which the response to a field may not be converged.", "Piezoelectric stress coefficients, with x along a and y in the plane of a and b: e₁₅ = 0.51, e₂₄ = 0.51, e₃₁ = 0.63, e₃₂ = 0.64 and e₃₃ = −1.51 C/m². Strain coefficients, for a free crystal, as calculated but too unsure to count: d₁₅ = 23.0, d₂₄ = 23.4, d₃₁ = 16.0, d₃₂ = 16.4 and d₃₃ = −36.3 pC/N.", "Elastic constants, with the atoms free and no field: C₁₁ = 151, C₁₂ = 112, C₁₃ = 99.8, C₂₂ = 152, C₂₃ = 101, C₃₃ = 131, C₄₄ = 21.7, C₅₅ = 22.0 and C₆₆ = 19.0 GPa.", "The longitudinal e is largest in size along c, at −1.51 C/m². Of that, +0.64 comes from the electrons with the atoms held, and −2.15 from the atoms' shifts, to which the vibration at 324 cm⁻¹ (86% O, by kinetic energy) gives −1.97.", "A plate's most nearly longitudinal thickness vibration has a coupling k² of up to 13.6%, with the plate's normal along c. Along it, the static permittivity with the cell held is 12.4, and the stiffness against stretching is 131 GPa. A shear thickness vibration's k² is up to 28.2%, with the normal along (x, y, z) = (0.00, 0.55, 0.84). Its motion is along (x, y, z) = (0.00, 0.83, −0.56), with an e of 0.94 C/m² in size and a stiffness at zero field of 20.6 GPa. The static permittivity along that normal is 12.3.", "In a film that its substrate holds in the plane, the transverse coefficient e₃₁,f, which is the charge on its faces for a stretch in the plane, is up to 1.80 C/m² in size, with the film's normal along c. With that normal, e₃₁,f is +1.80 C/m² for a stretch along (x, y, z) = (0.00, 1.00, 0.00), against +1.78 for one across that. Of the +1.80, −0.82 comes from the electrons with the atoms held, and +2.62 from the atoms' shifts, to which the vibration at 324 cm⁻¹ (86% O, by kinetic energy) gives +2.36. The harvesting figure e₃₁,f²/ε is up to 25.4 GPa, with the normal along c, where the film's relative permittivity is 14.4.", "In size, the largest longitudinal d is 36.3 pC/N, along c. The largest voltage coefficient g of a plate with electrodes on its faces, which is d over the free crystal's permittivity, both along its normal, is 196 mV m/N, along c. The largest shear coefficient of any cut is 45.7 pC/N in size, with the field along (x, y, z) = (0.00, 0.53, 0.85), and the shear in a plane that contains the field. The hydrostatic coefficient, which is the polarisation that an equal pressure on all sides gives, is 3.9 pC/N in size. For a field along the polar axis, in whichever sense gives the larger result, the least of the three principal strain coefficients is −16.4 pC/N."]}, "run_times": {"this_property": ["r²SCAN DFPT Γ-point phonons, permittivity and Born charges with their ground state (16 atoms, 160 k-points, 1,848-point k-mesh for the density and further k-points of its own for the field's response): 14 s on one H100 GPU.", "r²SCAN single point with Berry-phase polarisation, 7 runs (16 atoms, 448 k-points): 19 to 33 s each on 16 vCPUs (AMD EPYC), summing to 3.5 min.", "Together these used 56 vCPU-minutes and 14 s of an H100."]}}